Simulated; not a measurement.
{"film": "amorphous SiO₂ with one OH group to six Si", "guest": "Sc", "charge": "+1", "method": "Plane-wave PAW DFT in our DFT code, at Γ, in fixed periodic cells with one added atom of the guest. Many starts were proposed by a learned potential, and r²SCAN found every structure here, with a cutoff of 330 eV, coarse grids and a held total spin. Energies are single points at those structures, with a free spin and the program's search for lower electronic states, in r²SCAN, r²SCAN+rVV10 and PBEsol at 570 eV, and in HSE06 and DD-PBE0 at 510 eV. (The cutoffs are smooth, and the program's warnings quote their upper ends, 10% higher.) Another method may prefer another site, spin or path than r²SCAN's. DD-PBE0 is PBE0 with 1/ε∞ of exact exchange, here 0.47. A full shell with a wide gap was tested for a magnetic state only in r²SCAN. There is no spin–orbit coupling, and no thermal or zero-point term. A cell's highest filled and lowest empty Kohn–Sham levels are given where they lie at the guest, shifted for its images, which can put them outside the gap.", "cells": "The film is modelled by 5 periodic cells, with no surface, which were chosen from 12 for a low energy and a wide gap. Each was built from chosen groups, with no dangling bond, by Wooten, Winer and Weaire's bond switching on our own rough springs, at a chosen 2.15 g/cm³, so its chemistry is assumed, and a deposited film has more defects. The learned potential PET-MAD-S 1.6 then relaxed each, with or without a brief anneal, and kept whichever of 60 or more local disturbances lowered it, and r²SCAN+rVV10 relaxed it to zero stress. This record uses 3 of them.", "check_against_measurements": "This film and charge haven't been checked. In the method's main check, which it missed, singly charged ions' barriers in SiO₂ and As₂Se₃ were about a quarter too low. Six looser comparisons were from 56% too low to 31% too high, and four disputed or doubtful measurements were missed by factors of 2 to 9.", "known_errors": "Cells' barriers scatter by a median 21% of their mean. A missed chain leaves a barrier too high, and a missed site too low. Searched twice as hard from another seed, 11 barriers under 2.8 eV moved by a mean of 7% (37% at worst). Higher ones are usually too high: 11 moved by a mean of 12% (39% at worst), mostly downwards. The RPA, at r²SCAN's structures, differed from 113 full shells' barriers by a mean of 4%, and VASP's r²SCAN from 14 barriers by 1%. In cells four times as large, 9 barriers at charge +1 moved by a mean of 1.4%, and 3 other saddles weren't found again. Real films have rarer and deeper traps, and other defects, than a few small cells do.", "film_alone": {"atoms_in_a_cell": {"Si": 36, "O": 75, "H": 6}, "density_g_per_cm3": 2.2, "r²SCAN_permittivity_at_Γ_as_a_median_of_three_cells": {"static": 3.94, "optical": 2.13}, "gap_at_Γ_eV": {"r²SCAN": 6.36, "r²SCAN+rVV10": 6.23, "PBEsol": 5.64, "HSE06": 7.5, "DD-PBE0": 10.59}}, "definitions": "A cell's barrier is the highest top on the lowest chain of hops found that takes the guest from its lowest site to a site at least 10 Å away, and counts from the lowest site. The search, in r²SCAN, pulled the guest from the low sites in many directions, ran elastic bands between some of them, converged the saddles that mattered, and relaxed to both sides of each. The other methods were run only at the first site and r²SCAN's one or two highest tops, so they can miss their own highest. It's that atom's own barrier, with no field and no other defect. The charge is the whole cell's, and the barrier has no correction for its images. The film's strain energy is that of its atoms as they stand, with the guest taken away, over the untouched film. Its lasting change compares the last site with the first, each emptied and relaxed. Two of the film's atoms count as bonded up to 0.33 Å over their covalent radii's sum, unless both are Si, Ge, B or P and they share two or more N, O or C neighbours. A bond is listed as broken or made only if their distance also changes by over 0.5 Å, and a metal's contacts with metals, Si or Ge aren't listed.", "this_charge's_mean_energy_over_the_stablest_at_mid-gap_eV": {"r²SCAN": 0.0, "HSE06": 0.0}, "mean_barrier_eV": {"r²SCAN": 5.61, "r²SCAN+rVV10": 5.54, "PBEsol": 5.06, "HSE06": 5.65, "DD-PBE0": 5.97}, "methods_spread_percent_of_r²SCAN's": 16, "methods_agree_on_the_cells'_order": true, "rates": {"about": "log₁₀ of the rate a second of such a move, from each method's mean barrier, with an assumed prefactor of 10¹³ a second, no field, and the film and the charge unchanged. An error of 0.2 eV is 1.5 powers of ten at 400 °C.", "100 °C": {"r²SCAN": -62.8, "r²SCAN+rVV10": -61.8, "PBEsol": -55.3, "HSE06": -63.3, "DD-PBE0": -67.6, "r²SCAN's_slowest_and_fastest_cells": [-81.2, -38.1]}, "400 °C": {"r²SCAN": -29.0, "r²SCAN+rVV10": -28.5, "PBEsol": -24.9, "HSE06": -29.3, "DD-PBE0": -31.7, "r²SCAN's_slowest_and_fastest_cells": [-39.2, -15.3]}}, "by_cell": {"cell 1": {"search": "422 pulls (161 of them drawing together atoms of the film that had lost a bond) and 13 bands met 229 sites and 41 converged saddles, in 22,288 force calls, of which the last 8,049 gained little or nothing.", "barrier_eV": {"r²SCAN": 3.79, "r²SCAN+rVV10": 3.74, "PBEsol": 3.37, "HSE06": 3.8, "DD-PBE0": 3.96}, "r²SCAN": {"lowest_site": {"film's_bonds_changed": {"broken": {"O–H": 2}, "made": {"H–H": 1}}, "neighbours_Å": "O 1.89, O 1.90, O 2.25, O 2.26, O 2.29, H 2.39", "guest's_Bader_charge_e": 2.1, "cell's_moment_μB": 0, "lowest_empty_level": {"over_the_film's_valence_edge_eV": 4.72, "share_on_the_guest": 0.69}, "film's_strain_energy_eV": 7.61, "atoms_within_3.6_Å_of_the_guest_xyz": "O -0.41 -1.84 -0.12; O -1.80 0.59 -0.13; O 2.16 0.30 -0.53; O -0.25 -0.40 2.22; O 0.53 1.78 1.34; H -0.32 0.26 -2.35; H 0.10 -0.36 -2.37; H 2.54 1.10 -0.94; Si 0.44 0.99 2.79; Si -1.86 -2.43 0.29; Si -3.20 -0.08 -0.57; Si 3.32 -0.80 0.03; O 2.88 -1.06 1.57; Si 0.14 3.34 0.93; Si -1.63 -1.02 2.89; O -3.07 -1.71 -0.51; O -2.19 -2.10 1.86"}, "highest_top": {"distance_from_the_lowest_site_Å": 8.2, "film's_bonds_changed_since_then": {"broken": {"Si–O": 3, "H–H": 1}, "made": {"Si–O": 3, "O–H": 1}}, "neighbours_Å": "H 1.75, O 1.90, O 2.15, O 2.27, O 2.45", "guest's_Bader_charge_e": 1.92, "cell's_moment_μB": 0, "highest_filled_level": {"over_the_film's_valence_edge_eV": 0.99, "share_on_the_guest": 0.19}, "lowest_empty_level": {"over_the_film's_valence_edge_eV": 4.77, "share_on_the_guest": 0.77}, "film's_strain_energy_eV": 7.41, "atoms_within_3.6_Å_of_the_guest_xyz": "H 1.40 -1.04 0.15; O 0.14 0.53 1.82; O 1.63 1.37 -0.28; O 0.92 -0.16 -2.07; O -1.29 -1.29 -1.63; Si 0.13 -1.55 -2.41; Si -1.17 0.17 2.66; Si 2.20 0.81 -1.74; O 0.02 -2.84 0.77; O -2.37 0.86 1.78; O -2.33 0.88 -2.05; O -1.28 -1.48 2.63; Si 2.53 1.77 1.08; Si -2.79 -0.66 -1.93; O 0.69 -2.90 -1.77; O 3.01 0.46 1.89"}, "hops": [{"top_eV": 3.22, "top_is": "the highest point of a pull or a band, as no saddle converged", "neighbours_at_the_top_Å": "O 1.86, O 2.02, O 2.09, O 2.15, O 2.88", "next_site_eV": 1.88, "neighbours_there_Å": "O 1.93, O 1.98, O 2.18, O 2.24, O 2.28, O 2.49", "guest_moves_Å": 4.3, "film's_largest_move_Å": 2.5, "lesser_sites_passed": 3}, {"top_eV": 3.31, "neighbours_at_the_top_Å": "O 1.97, O 1.99, O 2.08, O 2.32, O 2.40, O 2.65", "next_site_eV": 0.64, "neighbours_there_Å": "O 1.88, O 1.93, O 2.22, O 2.35, O 2.35", "guest_moves_Å": 4.8, "film's_largest_move_Å": 2.0, "lesser_sites_passed": 3}, {"top_eV": 2.84, "top_is": "the highest point of a pull or a band, as no saddle converged", "neighbours_at_the_top_Å": "O 2.10, O 2.15, O 2.20, O 2.21, O 2.26, O 2.59, O 2.78", "next_site_eV": 1.44, "neighbours_there_Å": "O 1.85, O 1.90, O 2.22, O 2.24, O 2.33, H 2.39, O 2.78", "guest_moves_Å": 2.2, "film's_largest_move_Å": 4.8, "lesser_sites_passed": 2}, {"top_eV": 2.89, "neighbours_at_the_top_Å": "O 1.80, O 2.15, O 2.16, H 2.22, O 2.24", "next_site_eV": 1.54, "neighbours_there_Å": "O 1.96, O 2.01, O 2.14, O 2.19, O 2.25, H 2.26", "guest_moves_Å": 2.1, "film's_largest_move_Å": 3.0, "lesser_sites_passed": 1}, {"top_eV": 3.79, "neighbours_at_the_top_Å": "H 1.75, O 1.90, O 2.15, O 2.27, O 2.45", "next_site_eV": 2.45, "neighbours_there_Å": "H 1.77, O 1.95, O 2.25, O 2.31, O 2.34, O 2.37", "guest_moves_Å": 3.9, "film's_largest_move_Å": 3.9, "lesser_sites_passed": 6}, {"top_eV": 3.57, "neighbours_at_the_top_Å": "H 1.78, O 1.94, O 2.15, O 2.22, O 2.45, O 2.63", "next_site_eV": 3.27, "neighbours_there_Å": "H 1.78, O 1.93, O 2.17, O 2.20, O 2.20, O 2.90", "guest_moves_Å": 3.7, "film's_largest_move_Å": 4.8, "lesser_sites_passed": 1}], "film's_bonds_changed_at_the_end": {"broken": {"Si–O": 2, "H–H": 1}, "made": {"Si–O": 3, "O–H": 1}}, "lasting_change_in_the_film_eV": -4.16}}, "cell 2": {"search": "6 paths that a learned potential proposed, 219 pulls (51 of them drawing together atoms of the film that had lost a bond) and 7 bands met 201 sites and 22 converged saddles, in 15,309 force calls, of which the last 7,949 gained little or nothing.", "barrier_eV": {"r²SCAN+rVV10": 6.9, "PBEsol": 6.46, "HSE06": 7.11, "DD-PBE0": 7.61}, "r²SCAN": {"lowest_site": {"film's_bonds_changed": {"broken": {"O–H": 3}, "made": {"O–H": 1, "H–H": 1}}, "neighbours_Å": "O 1.90, O 1.93, O 2.15, O 2.22, O 2.52", "guest's_Bader_charge_e": 2.15, "cell's_moment_μB": 0, "lowest_empty_level": {"over_the_film's_valence_edge_eV": 4.35, "share_on_the_guest": 0.81}, "film's_strain_energy_eV": 7.84, "atoms_within_3.6_Å_of_the_guest_xyz": "O -1.09 1.20 1.00; O 1.30 0.12 -1.42; O -1.75 -1.12 -0.55; O 0.70 -1.86 0.99; O -1.41 0.95 -1.86; H -2.24 -1.87 -0.18; Si -2.02 -0.54 -2.10; O 0.38 -0.29 3.06; O 0.30 -2.91 -1.37; Si 0.49 -1.88 2.67; Si 1.27 -3.06 -0.10; Si -1.89 2.59 0.99; O -1.06 -1.41 -3.06; Si 2.24 0.15 -2.73"}, "highest_top": {"distance_from_the_lowest_site_Å": 8.9, "film's_bonds_changed_since_then": {"broken": {"Si–O": 1, "O–H": 1}, "made": {"Si–O": 2, "O–H": 1}}, "neighbours_Å": "O 1.98, O 2.20, O 2.23, O 2.35, O 2.70", "guest's_Bader_charge_e": 2.18, "cell's_moment_μB": 0, "lowest_empty_level": {"over_the_film's_valence_edge_eV": 2.14, "share_on_the_guest": 0.86}, "film's_strain_energy_eV": 12.71, "atoms_within_3.6_Å_of_the_guest_xyz": "O -1.03 1.02 1.35; O 1.37 0.07 1.72; O -0.55 -2.03 -0.74; O -0.80 -0.06 -2.21; O -1.08 2.41 -0.57; H -1.49 2.28 0.31; Si -0.61 -1.71 -2.41; O 2.97 -1.11 0.23; Si 3.01 0.16 1.26; O 1.33 -3.13 0.56; Si 0.90 0.27 3.38; O 3.19 1.48 0.38; Si -0.12 -3.55 0.01; Si -1.22 1.78 2.83"}, "hops": [{"top_eV": 6.21, "top_is": "the highest point of a pull or a band, as no saddle converged", "neighbours_at_the_top_Å": "O 2.04, O 2.04, H 2.37, O 2.48, O 2.53, O 2.56", "next_site_eV": 1.31, "neighbours_there_Å": "O 1.95, O 2.04, O 2.20, O 2.23, O 2.31, H 2.34", "guest_moves_Å": 3.2, "film's_largest_move_Å": 2.2, "lesser_sites_passed": 2}, {"top_eV": 6.02, "top_is": "the highest point of a pull or a band, as no saddle converged", "neighbours_at_the_top_Å": "O 1.93, O 2.01, O 2.08, O 2.21", "next_site_eV": 3.17, "neighbours_there_Å": "O 1.86, O 2.13, O 2.36, H 2.37, O 2.37, O 2.39", "guest_moves_Å": 4.0, "film's_largest_move_Å": 2.6, "lesser_sites_passed": 1}, {"top_is": "the highest point of a pull or a band, as no saddle converged", "neighbours_at_the_top_Å": "O 1.98, O 2.20, O 2.23, O 2.35, O 2.70", "next_site_eV": 3.0, "neighbours_there_Å": "O 1.85, O 1.98, O 2.31, O 2.37, O 2.38, O 2.49", "guest_moves_Å": 3.8, "film's_largest_move_Å": 2.5, "lesser_sites_passed": 1}, {"top_eV": 6.6, "top_is": "the highest point of a pull or a band, as no saddle converged", "neighbours_at_the_top_Å": "O 1.90, O 2.16, O 2.25, H 2.33, O 2.38", "next_site_eV": 0.35, "neighbours_there_Å": "O 1.88, O 1.88, O 2.10, O 2.17", "guest_moves_Å": 2.8, "film's_largest_move_Å": 5.0, "lesser_sites_passed": 5}, {"top_eV": 6.77, "top_is": "the highest point of a pull or a band, as no saddle converged", "neighbours_at_the_top_Å": "O 1.87, O 2.04, O 2.13, H 2.32", "next_site_eV": 1.91, "neighbours_there_Å": "O 1.89, O 1.91, O 2.17, H 2.22, H 2.31", "guest_moves_Å": 3.0, "film's_largest_move_Å": 3.0}, {"top_eV": 5.79, "neighbours_at_the_top_Å": "H 1.73, O 2.09, O 2.15, O 2.24, O 2.40", "next_site_eV": 4.48, "neighbours_there_Å": "H 1.74, O 2.16, O 2.19, O 2.28, O 2.28, O 2.43", "guest_moves_Å": 6.1, "film's_largest_move_Å": 4.3, "lesser_sites_passed": 2}], "film's_bonds_changed_at_the_end": {"broken": {"Si–O": 3, "O–H": 1, "H–H": 1}, "made": {"Si–O": 4, "O–H": 2}}, "lasting_change_in_the_film_eV": -3.37}}, "cell 3": {"search": "210 pulls (66 of them drawing together atoms of the film that had lost a bond) and 3 bands met 156 sites and 11 converged saddles, in 11,344 force calls, of which the last 8,387 gained little or nothing.", "barrier_eV": {"r²SCAN": 6.06, "r²SCAN+rVV10": 5.98, "PBEsol": 5.36, "HSE06": 6.04, "DD-PBE0": 6.33}, "r²SCAN": {"lowest_site": {"film's_bonds_changed": {"broken": {"O–H": 2}, "made": {"H–H": 1}}, "neighbours_Å": "O 1.87, O 1.88, O 2.19, H 2.20, O 2.51, O 2.67", "guest's_Bader_charge_e": 2.1, "cell's_moment_μB": 0, "lowest_empty_level": {"over_the_film's_valence_edge_eV": 4.44, "share_on_the_guest": 0.71}, "film's_strain_energy_eV": 7.67, "atoms_within_3.6_Å_of_the_guest_xyz": "O 0.58 1.67 -0.60; O 1.66 -0.88 0.17; O -0.68 0.61 1.99; H 0.25 -1.14 -1.86; H -0.42 -0.85 -2.04; O -2.10 -1.33 -0.31; O -2.40 1.13 0.23; Si -2.18 1.35 1.83; Si -3.12 -0.05 -0.66; Si 1.95 2.43 -1.00; Si 0.55 1.00 3.10; O 1.84 1.50 2.32; O -0.82 -3.21 0.96; Si 3.15 -1.35 0.50"}, "highest_top": {"distance_from_the_lowest_site_Å": 10.8, "film's_bonds_changed_since_then": {"broken": {"Si–O": 1, "H–H": 1}, "made": {"Si–H": 1, "O–H": 1}}, "neighbours_Å": "O 2.01, O 2.08, O 2.17, O 2.23, O 2.23, O 2.35", "guest's_Bader_charge_e": 2.14, "cell's_moment_μB": 0, "lowest_empty_level": {"over_the_film's_valence_edge_eV": 2.89, "share_on_the_guest": 0.78}, "film's_strain_energy_eV": 11.94, "atoms_within_3.6_Å_of_the_guest_xyz": "O -1.70 -1.01 0.33; O -0.68 1.41 1.38; O -0.04 -1.77 -1.25; O 2.07 0.19 0.78; O -0.15 0.47 -2.18; O 0.89 -1.96 0.95; Si -0.85 -1.03 -2.46; Si -0.35 -2.78 0.18; Si 2.47 -1.47 0.90; Si -0.46 0.86 2.99; O -2.39 -0.92 -2.06; O -1.01 -0.64 3.11; Si -3.05 -1.25 -0.59; O -1.36 3.02 -0.61; Si 2.35 1.24 2.12; Si -1.28 2.99 1.00; O 1.14 0.86 3.13"}, "hops": [{"top_eV": 2.41, "neighbours_at_the_top_Å": "H 1.75, O 1.92, O 2.21, O 2.23", "next_site_eV": 1.69, "neighbours_there_Å": "H 1.78, O 1.92, O 2.28, O 2.48, O 2.50", "guest_moves_Å": 3.5, "film's_largest_move_Å": 4.3, "lesser_sites_passed": 5}, {"top_eV": 2.69, "neighbours_at_the_top_Å": "H 1.77, H 2.11, O 2.12, O 2.13, O 2.44, O 2.52, O 2.57, O 2.77", "next_site_eV": 1.44, "neighbours_there_Å": "H 1.79, O 1.89, O 2.26, O 2.34, O 2.37", "guest_moves_Å": 0.4, "film's_largest_move_Å": 3.7, "lesser_sites_passed": 1}, {"top_eV": 2.52, "neighbours_at_the_top_Å": "H 1.79, O 1.95, O 2.18, O 2.21, O 2.37, O 2.44", "next_site_eV": 1.4, "neighbours_there_Å": "O 1.87, O 1.97, O 2.22, O 2.29, O 2.32, H 2.39", "guest_moves_Å": 3.2, "film's_largest_move_Å": 5.6, "lesser_sites_passed": 7}, {"top_eV": 4.07, "neighbours_at_the_top_Å": "H 1.78, O 2.14, O 2.15, O 2.18, O 2.24, O 2.38, O 2.94", "next_site_eV": 3.31, "neighbours_there_Å": "H 1.75, O 2.15, O 2.18, O 2.27, O 2.30, O 2.32, O 2.95", "guest_moves_Å": 0.6, "film's_largest_move_Å": 2.7}, {"top_eV": 5.87, "neighbours_at_the_top_Å": "O 1.81, O 2.02, O 2.09, O 2.40, O 2.53, O 2.88", "next_site_eV": 4.96, "neighbours_there_Å": "O 1.84, O 2.11, O 2.12, O 2.19, O 2.28, O 2.56, O 2.87", "guest_moves_Å": 6.0, "film's_largest_move_Å": 4.0, "lesser_sites_passed": 3}, {"top_eV": 6.06, "neighbours_at_the_top_Å": "O 2.01, O 2.08, O 2.17, O 2.23, O 2.23, O 2.35", "next_site_eV": 5.01, "neighbours_there_Å": "O 1.86, O 2.10, O 2.14, O 2.19, O 2.19", "guest_moves_Å": 1.1, "film's_largest_move_Å": 1.6, "lesser_sites_passed": 1}], "film's_bonds_changed_at_the_end": {"broken": {"Si–O": 2, "H–H": 1}, "made": {"Si–H": 1, "Si–O": 1, "O–H": 1}}, "lasting_change_in_the_film_eV": 3.01}}}, "doubts": ["Some of these results are doubtful; see the notes after them."], "notes_on_the_results": {"doubts": ["In cell 1 the guest leaves the film damaged, so a lower way probably exists, which may be a collective one.", "The highest top in cell 2 is the highest point of a pull or a band, as no saddle converged, so it's rough.", "In cell 3 the guest leaves the film damaged, so a lower way probably exists, which may be a collective one."]}, "run_times": ["further relaxations at one charge, in r²SCAN at the searches' cutoff, in our DFT code, 3 runs (118 atoms): 53 to 93 s each on one H100.", "a stretch of the search for hops, in r²SCAN at the searches' cutoff, in our DFT code, 6 runs (118 atoms): 316 to 1,875 s each on one H100.", "searches for saddles and their ends with a learned potential, and not DFT, 6 runs (118 atoms): 301 to 786 s each on one shared H100.", "bands that could complete a lower chain, in r²SCAN at the searches' cutoff, in our DFT code (118 atoms): 67 s on one H100.", "single points in r²SCAN, with the search for lower states, in our DFT code, 12 runs (117 to 118 atoms): 262 to 871 s each on 8 vCPUs (AMD EPYC 9755).", "single points in r²SCAN, then r²SCAN+rVV10, then PBEsol, with the search for lower states, in our DFT code, 7 runs (118 atoms): 166 to 245 s each on 8 vCPUs (AMD EPYC 9755).", "single points in HSE06, then DD-PBE0, with the search for lower states, in our DFT code, 7 runs (118 atoms): 28 to 39 s each on one H100.", "relaxations of the film with the guest taken out, in r²SCAN at the searches' cutoff, in our DFT code, 3 runs (117 atoms): 469 to 753 s each on 4 vCPUs (AMD EPYC 9755).", "saddles from proposed paths, in r²SCAN at the searches' cutoff, in our DFT code (118 atoms): 192 s on one H100."]}